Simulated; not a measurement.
{"formula": "Tm2CuB4O10", "space_group": "P2_1/c", "property": "magnetic ground state among collinear orders", "method": {"name": "r²SCAN+U (U = 3 eV on Cu)", "program": "our DFT code", "known_error": "It can choose the wrong order, or give one to a crystal that really has none, and on three antiferromagnets of divalent Cu in our tests, r²SCAN with a U made the strongest coupling 1.3 to 1.9 times the measured one. Its competing phases and elements may have used one too. Put on one zero, their energies agreed within 0.13 meV per atom in nine of ten, but about one magnetic run in fifty ended in another state."}, "notes": ["The moments are spins alone, and a site's is that within a sphere whose radius is about 0.4 of its atom's shortest bond.", "A label such as O1 counts that element's sites, in the structure's order.", "Tm is calculated as trivalent, with its 4f electrons held in the core, so their moment and levels are left out. Its PAW file is pslibrary's, regenerated with an added f projector that was set by agreement with VASP.", "Tm's empty 4f level may really lie below the conduction band, and narrow the gap.", "In our tests on ten oxides and oxychlorides of divalent Cu, the gap in r²SCAN with a U missed measured ones by 0.4 eV on average, and was from 1.0 too narrow to 0.4 too wide."], "caution": "Some of these results are doubtful; see the notes after them.", "values": {"magnetic_order_without_4f_moments": "ferromagnetic", "kind_of_order_is_decided_in_this_method": false, "net_moment_without_4f_moments_μB_per_formula_unit": 1.0, "magnetisation_without_4f_moments_T": 0.078, "site_moments_without_4f_moments_μB": {"Cu": 0.71, "O1": 0.06, "O3": 0.05}, "list_of_orders": [{"order": "spins opposed in none of the Cu–Cu pairs at 4.52 Å, all at 5.86 Å and none at 7.17 Å", "energy_meV_per_magnetic_atom": 0.0}, {"order": "parallel spins", "energy_meV_per_magnetic_atom": 0}, {"order": "spins opposed in none of the Cu–Cu pairs at 4.52 Å, half at 5.86 Å and all at 7.17 Å", "energy_meV_per_magnetic_atom": 0.0}, {"order": "spins opposed in none of the Cu–Cu pairs at 4.52 Å, half at 5.86 Å and none at 7.17 Å", "energy_meV_per_magnetic_atom": 0.0}, {"order": "spins opposed in all of the Cu–Cu pairs at 4.52 Å, half at 5.86 Å and all at 7.17 Å", "energy_meV_per_magnetic_atom": 0.2}]}, "structure": {"cell": {"a": 4.52, "b": 7.174, "c": 9.261, "beta": 90.25}, "sites": [["Tm", "4e", 0.0021, 0.1027, 0.665], ["Cu", "2a", 0, 0, 0], ["B", "4e", 0.4639, 0.731, 0.0803], ["B", "4e", 0.469, 0.0973, 0.163], ["O", "4e", 0.2144, 0.5903, 0.3338], ["O", "4e", 0.2321, 0.6088, 0.0404], ["O", "4e", 0.3218, 0.59, 0.6393], ["O", "4e", 0.336, 0.1644, 0.3012], ["O", "4e", 0.3519, 0.2205, 0.0473]], "relaxed_in": "r²SCAN+U (U = 3 eV on Cu)", "starting_structure": "a measured one from the Crystallography Open Database"}, "ground_state": {"method": "r²SCAN+U", "program": "our DFT code", "energy_above_hull_meV_per_atom": 0}, "notes_on_the_results": {"notes": ["By their coarse meshes of k-points, the list's energies can be several meV off.", "The magnetic order is undecided, since the lowest states are too close to rank with confidence. One of them has opposed spins and no net moment, and the values are for another.", "This is the lowest state found from nine collinear starts. The list's distances and energies, per Cu, are from rougher runs with fewer k-points, on the structure relaxed from parallel spins. With the full k-points, and relaxed only where that promised a gain, the best other state lies within 0.1 meV per Cu of it. In the rougher runs, an opposed order at +0.2 meV per Cu has a gap in r²SCAN+U that is 0.05 eV wider than parallel spins'. The list leaves out further states, from +0.2 up.", "The electrons with a U may settle in several states, and this is the lowest that a search found in this cell."]}}